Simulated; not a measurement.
{"formula": "K3Gd(C2O4)3·3H2O", "space_group": "P-1", "property": "relaxed structure and formation energy", "method": {"name": "r²SCAN+rVV10", "program": "dft", "known_error": "On molecular and organic crystals with hydrogen in our tests, none with a Hubbard U, it put 14 formation energies 0.1 eV per atom below their measured enthalpies, and made volumes 5% too small, on average. Its competing phases and elements may have used any of our builds. Put on one zero, their energies agreed within 0.13 meV per atom in nine of ten, but about one magnetic run in fifty ended in another state."}, "notes": ["The hull is built from a list of measured and predicted phases of these elements, in the same method. Most of those were relaxed by a learned potential and then loosely by DFT, which in a few left the potential's cell as it was.", "A label such as K1 counts that element's sites, in the structure's order.", "Our list of phases has no other structure of this formula, so none was compared.", "The gap in r²SCAN+rVV10 is typically 20 to 30% too narrow, by our tests.", "r²SCAN+rVV10 can choose the wrong magnetic order, or give one to a crystal that really has none."], "caution": "Some of these results are doubtful; see the notes after them.", "values": {"formation_energy_eV_per_atom": -1.62, "energy_above_hull_meV_per_atom": 50, "cohesive_energy_eV_per_atom": 5.17, "band_gap_eV": 3.57, "gap_is_direct": false, "least_direct_gap_eV": 3.6, "density_g_per_cm3": 2.71, "volume_Å3_per_atom": 11.72, "magnetic_order": "ferromagnetic", "kind_of_order_is_decided_in_this_method": false, "net_moment_μB_per_formula_unit": 7.0, "dimensions_of_bonding": 3, "is_polar": false, "nearest_neighbours_Å": {"H–O": 0.97, "C–O": 1.24, "Gd–O": 2.4, "K–O": 2.65}, "neighbours": {"K1": "8 O at 2.71 to 2.99 Å [1 more O at 3.43 Å]", "K2": "8 O at 2.65 to 3.17 Å [2 more O at 3.76 to 3.77 Å]", "K3": "8 O at 2.69 to 2.93 Å and 1 C at 2.98 Å [2 more C at 3.47 to 3.48 Å]", "Gd": "9 O at 2.40 to 2.49 Å", "H1, H2, H3, H5 and H6": "1 O at 0.97 to 0.98 Å, facing 1 O at 1.78 to 1.86 Å (O–H···O 149 to 172°)", "H4": "1 O at 0.99 Å, facing 1 O at 1.69 Å (O–H···O 166°)", "C1, C3, C4, C5 and C6": "2 O at 1.24 to 1.27 Å (125 to 126° apart) and 1 C at 1.55 to 1.56 Å", "C2": "2 O at 1.24 and 1.27 Å (127° apart), 1 C at 1.55 Å and 1 K at 2.98 Å", "O1, O7 and O13": "1 C at 1.26 to 1.27 Å, 1 Gd at 2.40 to 2.42 Å and 2 K at 2.76 to 2.93 Å", "O2, O4, O6 and O15": "1 C at 1.25 to 1.27 Å, 1 Gd at 2.40 to 2.49 Å and 1 K at 2.75 to 2.87 Å", "O3, O9 and O12": "1 C at 1.24 to 1.25 Å and 2 K at 2.69 to 2.99 Å", "O5": "1 C at 1.24 Å and 3 K (1 at 2.79, 1 at 2.98 and 1 at 3.17 Å)", "O8 and O14": "2 H at 0.97 to 0.98 Å (103 to 104° apart) and 2 K at 2.65 to 2.80 Å (K–O–K 91 to 95°)", "O10": "2 H at 0.97 and 0.99 Å (103° apart), 1 Gd at 2.48 Å and 1 K at 2.88 Å", "O11": "1 C at 1.25 Å and 1 Gd at 2.47 Å"}, "shortest_distances_of_other_pairs_Å": {"K–K": 3.67, "K–Gd": 3.96}, "lowest_mixture_of_other_formulas": [{"formula": "KHCO3", "space_group": "P-1", "share_of_atoms": 0.581, "formation_energy_eV_per_atom": -1.664, "structure_is_from": "the Materials Project"}, {"formula": "Gd2(CO3)3", "space_group": "I2_13", "share_of_atoms": 0.226, "formation_energy_eV_per_atom": -2.431, "structure_is_by_analogy": true}, {"formula": "H2O", "space_group": "R-3", "share_of_atoms": 0.145, "formation_energy_eV_per_atom": -1.067, "structure_is_from": "the Materials Project"}, {"formula": "C", "share_of_atoms": 0.048}], "energy_above_that_mixture_meV_per_atom": 50}, "structure": {"cell": {"a": 8.377, "b": 9.208, "c": 9.579, "alpha": 98.32, "beta": 90.16, "gamma": 96.03}, "sites": [["K", "2i", 0.0449, 0.3136, 0.3892], ["K", "2i", 0.2932, 0.139, 0.1115], ["K", "2i", 0.3443, 0.7888, 0.3012], ["Gd", "2i", 0.2317, 0.3561, 0.7771], ["H", "2i", 0.1377, 0.857, 0.9731], ["H", "2i", 0.2707, 0.1044, 0.5332], ["H", "2i", 0.2705, 0.7604, 0.9955], ["H", "2i", 0.3751, 0.2415, 0.4987], ["H", "2i", 0.377, 1.0121, 0.7943], ["H", "2i", 0.4265, 0.8846, 0.6869], ["C", "2i", 0.0342, 0.4588, 0.0566], ["C", "2i", 0.0343, 0.9227, 0.322], ["C", "2i", 0.0703, 0.0238, 0.7906], ["C", "2i", 0.3248, 0.6143, 0.6002], ["C", "2i", 0.4706, 0.5772, 0.0002], ["C", "2i", 0.4928, 0.5789, 0.6493], ["O", "2i", -0.0018, 0.7906, 0.3433], ["O", "2i", 0.0126, 0.5087, 0.8194], ["O", "2i", 0.0263, 0.9039, 0.8311], ["O", "2i", 0.1304, 0.3668, 0.0162], ["O", "2i", 0.146, 0.0111, 0.3791], ["O", "2i", 0.1954, 0.1088, 0.8326], ["O", "2i", 0.2128, 0.5094, 0.5967], ["O", "2i", 0.2127, 0.838, 0.0456], ["O", "2i", 0.3091, 0.7389, 0.5703], ["O", "2i", 0.3375, 0.1912, 0.5791], ["O", "2i", 0.3497, 0.5846, 0.9254], ["O", "2i", 0.3891, 0.327, 0.3536], ["O", "2i", 0.4521, 0.3151, 0.9246], ["O", "2i", 0.47, 0.9636, 0.7607], ["O", "2i", 0.4942, 0.4548, 0.6894]], "relaxed_in": "r²SCAN+rVV10", "before_relaxation": {"source": "a calculated one from the Materials Project", "space_group": "P-1", "cell": {"a": 8.645, "b": 9.468, "c": 9.809, "alpha": 97.95, "beta": 91.85, "gamma": 96.71}, "sites": [["K", "2i", 0.0502, 0.3192, 0.388], ["K", "2i", 0.288, 0.1431, 0.1129], ["K", "2i", 0.3491, 0.7886, 0.3005], ["Gd", "2i", 0.226, 0.3611, 0.7831], ["H", "2i", 0.1434, 0.8592, 0.9576], ["H", "2i", 0.2594, 0.1173, 0.5331], ["H", "2i", 0.2746, 0.766, 0.983], ["H", "2i", 0.3646, 0.2545, 0.5061], ["H", "2i", 0.3874, 0.9993, 0.7876], ["H", "2i", 0.4247, 0.8763, 0.6752], ["C", "2i", 0.0332, 0.4601, 0.0563], ["C", "2i", 0.0359, 0.9148, 0.3226], ["C", "2i", 0.068, 0.0307, 0.7878], ["C", "2i", 0.322, 0.6138, 0.6041], ["C", "2i", 0.4737, 0.5762, 0.0016], ["C", "2i", 0.4859, 0.5772, 0.6508], ["O", "2i", 0.0021, 0.7827, 0.3382], ["O", "2i", 0.0162, 0.5121, 0.8233], ["O", "2i", 0.0274, 0.909, 0.8218], ["O", "2i", 0.1306, 0.3744, 0.0205], ["O", "2i", 0.1455, 0.0019, 0.3833], ["O", "2i", 0.1882, 0.1171, 0.8359], ["O", "2i", 0.2088, 0.5134, 0.6054], ["O", "2i", 0.2228, 0.8455, 0.0288], ["O", "2i", 0.3088, 0.7347, 0.5694], ["O", "2i", 0.3222, 0.2035, 0.5823], ["O", "2i", 0.3509, 0.5861, 0.932], ["O", "2i", 0.3946, 0.3359, 0.3621], ["O", "2i", 0.4418, 0.3193, 0.9267], ["O", "2i", 0.4746, 0.9556, 0.7457], ["O", "2i", 0.4844, 0.4594, 0.6988]]}}, "notes_on_the_results": {"notes": ["DFT reaches this structure both by itself and after a learned potential has taken the relaxation's first steps. No distortion of lower symmetry was looked for, except any that an order of spins or orbitals brings, so the crystal may be unstable against one.", "Another state ties with parallel spins, which are shown by convention.", "The lowest orders that were compared lie within 1 meV per magnetic atom of each other, so in this method the crystal would order only below about 10 K, if at all, unless other pairs of spins couple more strongly.", "The formation energy is relative to bcc K, ferromagnetic hcp Gd, H₂ molecules, graphite and O₂ molecules.", "The relaxed crystal is itself among the listed phases, one from the Materials Project, and the Materials Project or the COD lists a sample in its space group.", "The magnetic order is undecided, since the lowest states are too close to rank with confidence.", "The band gap runs from the top of the valence bands at the zone-boundary point k = (0, 0.5, 0) in the majority spin to the bottom of the conduction bands at the zone-boundary point k = (0, 0, 0.5) in the other. The least direct gap within one spin lies at a point near k = (0.11, 0.35, −0.33). Here k is in the reciprocal axes of the conventional cell."]}, "run_times": {"relaxation_and_ground_state": ["The learned potential PET-OMat, first guess at the structure, which DFT may not use (62 atoms): 20 s on 4 vCPUs (AMD EPYC).", "r²SCAN+rVV10 single point, 23 runs (spin-polarised): from 21 s (62 atoms, 18 k-points, light settings) to 2.0 min (62 atoms, 60 k-points) on 16 vCPUs (AMD EPYC), summing to 14 min.", "r²SCAN+rVV10 relaxation, 2 runs (62 atoms, spin-polarised): 45 s (8 k-points, 7 steps) and 73 s (18 k-points, 9 steps) on 16 vCPUs (AMD EPYC).", "r²SCAN+rVV10 single point with band energies, 2 runs (62 atoms, 60 k-points, spin-polarised): 2.5 min (bands at 95 k-points) and 2.6 min (bands at 68 k-points) on 16 vCPUs (AMD EPYC).", "Together these used 5.5 vCPU-hours."]}}